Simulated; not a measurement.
{"formula": "LaCuI", "space_group": "P-3m1", "property": "Bader charges", "method": {"name": "r²SCAN+rVV10, with Bader's analysis of the density", "program": "our DFT code", "known_error": "In our tests on over 100 crystals, our DFT code's and VASP's mean charges of an element differed by 0.01 e in the median, and by about 0.3 e at most, in perchlorates, where our DFT code's match a calculation with all the electrons."}, "notes": ["A Bader charge is not an oxidation state: in a salt it's usually smaller, and in an alloy it also counts how the atoms share the space.", "Our own script averages the atoms' charges, and gives any maximum of the density on a bond between two like atoms of a non-metal or metalloid to those atoms.", "Electrons between the atoms, as in an electride, count as an atom's unless the density has a maximum there.", "The values leave out spin–orbit coupling.", "The remaining notes are on the crystal's structure and ground state.", "r²SCAN binds monovalent Cu in halides too weakly against divalent Cu and the metal, by 0.3 to 0.5 eV for each Cu atom in our tests against measurement. So it makes the real CuCl, CuBr and CuI unstable, and halides with less Cu too stable."], "values": {"mean_charges_e": {"La": 1.54, "Cu": -0.86, "I": -0.68}, "mean_basin_volumes_Å3": {"La": 24.1, "Cu": 20.6, "I": 46.6}}, "structure": {"cell": {"a": 4.223, "c": 11.838}, "sites": [["La", "2c", 0, 0, 0.1682], ["Cu", "2d", "1/3", "2/3", 0.0022], ["I", "2d", "1/3", "2/3", 0.6438]], "relaxed_in": "r²SCAN+rVV10", "starting_structure": "a calculated one from the Alexandria database"}, "ground_state": {"method": "r²SCAN+rVV10", "program": "our DFT code", "energy_above_hull_meV_per_atom": 33, "magnetic_order": "none"}, "run_times": {"this_property": ["Our DFT code, r²SCAN+rVV10 single point with Bader charges (6 atoms, 576 k-points): 36 s on 4 vCPUs (Intel Xeon)."]}}